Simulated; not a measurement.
{"material": "amorphous SiO₂/largely crystalline HfO₂ with an oxide layer of 75% Tb and 25% Ca", "family": "dipole layers between amorphous silica and largely crystalline hafnia", "design": {"dopant": "Tb", "codopant": "Ca", "share": 25}, "added_cations_1e14_per_cm2": {"Ca": 1.81, "Tb": 5.44}, "method": "Learned potentials made this structure. NEP89 quenched the two films, and PET-MAD relaxed them, and then, with every mass set to 25 u, melted the middle of the stack at 5000 K, held it at 3200 K for 4.5 ps, cooled it to 1400 K in 9 ps and then to 100 K, and relaxed it. r²SCAN in our DFT code at 500 eV (PAW, Γ point, dipole correction) then relaxed it for up to 12 steps, towards 0.12 eV/Å. Atoms tagged 0 stayed where the potentials put them, and those tagged 2 moved as one body. The undoped stacks' and crystalline oxides' values were calculated beforehand in our DFT code, with the same PAW files. A threshold shift is the vacuum step of a blank, which is the same stack with a layer of HfO₂, less this stack's. The learned potential is poor for open 4f shells, so it melted Y in place of Tb, and only the DFT relaxation tells the two apart. There Tb is trivalent, with its 4f electrons held in the core, so their levels are left out of the gap.", "check_against_measurements": "This method missed its check: for six elements, differences between mean shifts were 0.32 V off, where 0.25 was allowed and predicting no change gives 0.44. That supports a large change's direction, and not its size. The other quantities are unchecked. No measured shift was compared for Ca. No measured shift was compared for Tb.", "limits": "There is no silicon channel, gate metal or fixed charge, and the layer was put at the interface by hand. The potentials have no explicit long-range electrostatics. PET-MAD's energies favour large dipoles more than r²SCAN's do, so it probably exaggerates differences between layers. The slab's free faces can set its gap. The melt's height is fixed by an assumed volume for each oxide, which the added thickness mostly repeats.", "note": "This is one small glass. Its step scatters from glass to glass by 0.6 to 1.2 V, depending on the layer, so only the mean of many is a prediction. A state's shares are as our DFT code divides it among the atoms, and another division would give other shares.", "caution": "Some of these results are doubtful; see the notes after them.", "zero_of_the_shifts": "The blank only adds HfO₂ to HfO₂, which should shift nothing, yet its vacuum step lies 0.26 ± 0.05 V from that of the stack with no layer, for an unknown cause. So the zero of these shifts is unsure by about that much, and those from the blank were mostly more negative than the measured ones.", "threshold_shift_of_all_cells_V": {"mean": -0.544, "standard_error": 0.074, "cells": 127, "mean_from_the_stack_with_no_layer": -0.282}, "r2SCAN": {"vacuum_step_hafnia_less_silica_eV": -1.154, "slab_gap_eV": 3.73, "highest_filled_state_shares": {"O": 0.95, "Si": 0.0, "Hf": 0.04, "Tb": 0.01, "Ca": 0.0}, "lowest_empty_state_shares": {"O": 0.43, "Si": 0.0, "Hf": 0.56, "Tb": 0.01, "Ca": 0.0}, "threshold_shift_V": -0.704, "largest_force_left_eV_per_angstrom": 0.09, "dopants": {"Ca": {"effective_coordination_number": 5.95, "oxygen_bond_angstrom": 2.353, "share_of_its_oxygens_on_Si": 0.93, "share_of_its_oxygens_on_Hf": 0.14}, "Tb": {"effective_coordination_number": 5.06, "oxygen_bond_angstrom": 2.247, "share_of_its_oxygens_on_Si": 0.36, "share_of_its_oxygens_on_Hf": 0.56}}, "Si_O_Si_bridges": 40, "oxygens_on_one_Si": 16, "O_O_bonds": 0}, "structure_from_the_learned_potentials": {"cell_angstrom": [10.5, 10.5, 29.0], "elements": "O O Si O Si O O O O O Si Si O O O O O O O Si O O Si O O O O O Si O O O O Si O Si O Si O O Si O O O Si O O O Si O Si Si Si Si Si O O O O O O O O O Si Si Si Si O Si O Si Hf O O O Hf Hf O O O O O O Hf Hf O O O O O O O O O O O O O O O Hf Hf O O Hf Hf O O Hf Hf O O O Hf O O Hf Hf Hf O Hf O O O O O Hf O O Hf Hf O Hf O O O O Hf Hf O O Hf Hf O O O Tb O Tb Ca Tb O O O O O Tb Ca Tb O O Tb", "tags": "0001001101111000001110110011010100000101011001001011111111001111100000001122122121212221211112212222221121111222212211221121211222112111121211121111111111111111111", "positions_angstrom": [[3.497, 2.172, 6.231], [4.709, 10.22, 8.558], [0.591, 2.062, 8.593], [7.438, 2.557, 9.419], [2.102, 1.363, 6.241], [1.678, 7.81, 5.133], [0.548, 2.271, 10.152], [2.886, 4.51, 11.892], [9.574, 1.588, 8.249], [6.697, 2.11, 12.909], [6.599, 3.892, 9.669], [8.709, 5.179, 11.674], [5.198, 3.794, 10.519], [1.025, 2.388, 5.575], [9.637, 4.157, 6.324], [4.038, 8.484, 5.785], [7.383, 0.137, 8.2], [5.687, 0.768, 6.391], [4.732, 8.69, 10.636], [4.391, 4.867, 11.482], [9.719, 5.934, 10.54], [10.448, 8.305, 8.866], [4.462, 1.029, 9.521], [7.465, 4.858, 10.651], [1.365, 6.654, 7.513], [8.922, 6.267, 7.944], [8.372, 8.084, 10.136], [2.331, 7.826, 9.802], [2.509, 8.99, 5.891], [8.958, 1.356, 13.819], [2.26, 10.498, 5.366], [3.064, 1.133, 10.2], [4.19, 7.248, 8.162], [8.236, 1.189, 9.068], [9.948, 6.637, 5.598], [6.011, 10.142, 7.532], [7.526, 5.428, 5.904], [3.914, 7.558, 9.76], [5.747, 3.474, 6.306], [5.204, 5.177, 12.836], [4.978, 2.168, 6.845], [8.623, 0.349, 10.399], [8.069, 6.237, 12.697], [4.911, 2.234, 8.488], [9.001, 5.64, 6.452], [5.272, 7.791, 12.95], [5.216, 6.1, 6.266], [1.629, 1.094, 7.789], [8.269, 8.751, 15.815], [0.963, 3.523, 7.952], [5.413, 9.121, 12.113], [9.415, 7.071, 9.328], [8.048, 3.351, 16.581], [5.302, 1.515, 12.294], [8.522, 9.45, 11.194], [4.427, 6.201, 10.488], [6.984, 9.29, 11.733], [5.016, 10.467, 12.946], [6.573, 4.87, 8.358], [2.074, 9.091, 7.444], [9.303, 2.35, 16.956], [5.562, 1.097, 10.749], [1.272, 1.092, 12.987], [4.008, 2.248, 12.873], [8.151, 2.694, 13.489], [6.244, 4.941, 6.751], [4.938, 7.596, 6.793], [1.471, 7.997, 8.439], [6.199, 8.6, 7.066], [1.042, 6.544, 5.914], [1.518, 5.007, 5.631], [0.704, 3.779, 6.35], [10.07, 8.904, 19.736], [8.344, 2.469, 19.561], [6.403, 6.496, 22.052], [9.903, 3.973, 21.862], [10.027, 3.632, 19.796], [8.153, 5.38, 22.344], [8.148, 9.26, 23.798], [1.844, 9.404, 14.419], [6.403, 3.971, 21.86], [6.152, 5.4, 18.629], [2.902, 6.495, 22.054], [2.624, 2.448, 17.902], [4.652, 5.381, 22.344], [1.151, 0.133, 22.33], [8.156, 6.821, 23.864], [9.907, 10.071, 18.225], [9.902, 1.252, 22.044], [4.766, 5.977, 15.562], [8.207, 10.357, 20.193], [1.472, 7.808, 19.695], [4.707, 8.044, 19.195], [4.65, 9.26, 23.802], [4.652, 6.82, 23.867], [7.64, 7.521, 16.707], [6.4, 9.224, 21.848], [4.651, 4.007, 23.813], [9.903, 6.498, 22.042], [4.65, 1.565, 23.859], [9.903, 9.226, 21.846], [6.403, 7.97, 23.434], [6.291, 9.213, 19.767], [4.592, 10.462, 20.249], [2.902, 9.221, 21.848], [8.055, 6.365, 18.367], [10.49, 0.007, 13.939], [1.667, 6.359, 14.27], [6.8, 2.742, 17.496], [1.151, 5.381, 22.343], [9.903, 7.968, 23.429], [1.153, 4.007, 23.815], [1.152, 1.564, 23.861], [3.07, 10.108, 17.922], [2.902, 7.97, 23.435], [2.901, 1.247, 22.042], [7.254, 8.702, 14.549], [2.728, 3.468, 19.686], [9.902, 2.714, 23.442], [6.402, 2.713, 23.44], [4.748, 2.932, 19.635], [1.27, 7.828, 15.386], [8.151, 4.006, 23.816], [1.063, 5.084, 20.296], [2.9, 3.971, 21.859], [2.224, 7.122, 17.012], [1.03, 2.46, 20.045], [4.65, 0.131, 22.328], [1.147, 6.819, 23.864], [6.402, 1.248, 22.046], [8.354, 0.76, 18.242], [1.249, 6.174, 18.547], [8.152, 1.564, 23.862], [2.896, 9.311, 19.647], [9.848, 8.552, 15.318], [9.946, 7.085, 18.405], [1.134, 10.215, 20.277], [1.151, 9.259, 23.801], [1.043, 2.661, 16.707], [8.152, 0.134, 22.329], [4.692, 1.014, 15.757], [6.449, 0.019, 18.276], [6.626, 3.659, 19.491], [2.902, 2.713, 23.438], [8.14, 10.28, 16.342], [8.343, 4.853, 17.007], [0.43, 4.284, 17.975], [2.907, 0.98, 14.613], [9.61, 9.427, 12.358], [4.529, 1.16, 17.896], [6.585, 0.389, 14.863], [6.468, 6.618, 14.352], [7.812, 7.892, 19.637], [2.196, 3.29, 15.23], [8.941, 3.751, 12.49], [0.842, 0.99, 15.658], [7.733, 3.361, 14.94], [4.45, 6.475, 17.666], [6.584, 6.93, 11.102], [2.054, 2.433, 11.534], [8.284, 5.031, 20.075], [3.122, 5.201, 18.752], [3.256, 4.962, 14.242]]}, "structure_after_r2SCAN": {"cell_angstrom": [10.5, 10.5, 29.0], "elements": "O O Si O Si O O O O O Si Si O O O O O O O Si O O Si O O O O O Si O O O O Si O Si O Si O O Si O O O Si O O O Si O Si Si Si Si Si O O O O O O O O O Si Si Si Si O Si O Si Hf O O O Hf Hf O O O O O O Hf Hf O O O O O O O O O O O O O O O Hf Hf O O Hf Hf O O Hf Hf O O O Hf O O Hf Hf Hf O Hf O O O O O Hf O O Hf Hf O Hf O O O O Hf Hf O O Hf Hf O O O Tb O Tb Ca Tb O O O O O Tb Ca Tb O O Tb", "tags": "0001001101111000001110110011010100000101011001001011111111001111100000001122122121212221211112212222221121111222212211221121211222112111121211121111111111111111111", "positions_angstrom": [[3.497, 2.172, 6.231], [4.709, 10.22, 8.558], [0.591, 2.062, 8.593], [7.459, 2.553, 9.398], [2.102, 1.363, 6.241], [1.678, 7.81, 5.133], [0.572, 2.27, 10.152], [2.984, 4.461, 11.862], [9.574, 1.588, 8.249], [6.87, 2.01, 12.801], [6.642, 3.888, 9.646], [8.823, 5.121, 11.59], [5.248, 3.765, 10.469], [1.025, 2.388, 5.575], [9.637, 4.157, 6.324], [4.038, 8.484, 5.785], [7.383, 0.137, 8.2], [5.687, 0.768, 6.391], [4.762, 8.658, 10.637], [4.459, 4.846, 11.412], [9.813, 5.9, 10.473], [10.448, 8.305, 8.866], [4.483, 1.029, 9.519], [7.544, 4.832, 10.608], [1.365, 6.654, 7.513], [8.922, 6.267, 7.944], [8.376, 8.037, 10.11], [2.341, 7.822, 9.796], [2.509, 8.99, 5.891], [9.185, 1.25, 13.638], [2.26, 10.498, 5.366], [3.098, 1.131, 10.219], [4.19, 7.248, 8.162], [8.236, 1.189, 9.068], [9.948, 6.637, 5.598], [6.011, 10.142, 7.532], [7.526, 5.428, 5.904], [3.923, 7.547, 9.755], [5.747, 3.474, 6.306], [5.363, 5.158, 12.704], [4.978, 2.168, 6.845], [8.634, 0.325, 10.386], [8.208, 6.16, 12.638], [4.911, 2.234, 8.488], [9.001, 5.64, 6.452], [5.35, 7.757, 12.962], [5.216, 6.1, 6.266], [1.629, 1.094, 7.789], [8.513, 8.585, 15.652], [0.963, 3.523, 7.952], [5.466, 9.07, 12.098], [9.441, 7.054, 9.309], [8.315, 3.196, 16.423], [5.416, 1.484, 12.258], [8.565, 9.404, 11.152], [4.455, 6.179, 10.438], [7.032, 9.258, 11.717], [5.08, 10.436, 12.903], [6.573, 4.87, 8.358], [2.074, 9.091, 7.444], [9.572, 2.191, 16.777], [5.617, 1.072, 10.707], [1.473, 0.849, 12.913], [4.161, 2.253, 12.868], [8.352, 2.575, 13.337], [6.244, 4.941, 6.751], [4.938, 7.596, 6.793], [1.471, 7.997, 8.439], [6.199, 8.6, 7.066], [1.042, 6.544, 5.914], [1.518, 5.007, 5.631], [0.704, 3.779, 6.35], [10.434, 8.727, 19.53], [8.658, 2.292, 19.369], [6.754, 6.302, 21.843], [10.254, 3.779, 21.653], [10.341, 3.442, 19.602], [8.504, 5.186, 22.135], [8.5, 9.066, 23.589], [2.061, 9.166, 14.263], [6.754, 3.777, 21.652], [6.479, 5.236, 18.502], [3.254, 6.301, 21.845], [2.951, 2.26, 17.71], [5.003, 5.187, 22.135], [1.502, -0.061, 22.121], [8.507, 6.627, 23.655], [10.237, 9.888, 18.018], [10.253, 1.058, 21.835], [5.017, 5.72, 15.451], [8.543, 10.188, 19.983], [1.821, 7.616, 19.485], [5.042, 7.866, 19.06], [5.001, 9.066, 23.593], [5.004, 6.626, 23.658], [7.864, 7.386, 16.575], [6.751, 9.03, 21.64], [5.002, 3.813, 23.604], [10.254, 6.304, 21.833], [5.001, 1.371, 23.65], [10.254, 9.032, 21.638], [6.754, 7.776, 23.226], [6.633, 9.033, 19.568], [4.945, 10.297, 20.03], [3.254, 9.027, 21.639], [8.379, 6.198, 18.204], [10.666, -0.178, 13.873], [1.85, 6.103, 14.153], [7.082, 2.579, 17.338], [1.502, 5.187, 22.134], [10.254, 7.774, 23.22], [1.504, 3.813, 23.606], [1.503, 1.37, 23.652], [3.431, 9.902, 17.703], [3.254, 7.776, 23.226], [3.253, 1.053, 21.834], [7.45, 8.585, 14.431], [3.042, 3.278, 19.494], [10.254, 2.52, 23.233], [6.753, 2.519, 23.232], [5.067, 2.769, 19.463], [1.491, 7.598, 15.232], [8.502, 3.812, 23.608], [1.408, 4.875, 20.088], [3.252, 3.777, 21.65], [2.532, 6.91, 16.819], [1.334, 2.251, 19.804], [5.002, -0.063, 22.12], [1.499, 6.625, 23.656], [6.753, 1.054, 21.837], [8.679, 0.573, 18.053], [1.564, 5.982, 18.35], [8.503, 1.37, 23.654], [3.252, 9.123, 19.439], [10.062, 8.305, 15.138], [10.274, 6.918, 18.183], [1.486, 10.027, 20.057], [1.502, 9.065, 23.592], [1.301, 2.422, 16.585], [8.503, -0.06, 22.12], [5.004, 0.901, 15.595], [6.801, -0.209, 18.033], [6.944, 3.49, 19.34], [3.253, 2.519, 23.23], [8.51, 10.144, 16.11], [8.63, 4.7, 16.826], [0.724, 4.104, 17.778], [3.145, 0.714, 14.518], [9.694, 9.321, 12.268], [4.885, 1.008, 17.734], [6.879, 0.285, 14.701], [6.647, 6.506, 14.264], [8.156, 7.715, 19.471], [2.35, 3.033, 15.059], [9.101, 3.675, 12.352], [1.063, 0.732, 15.568], [7.959, 3.206, 14.802], [4.767, 6.3, 17.521], [6.623, 6.874, 11.1], [2.073, 2.396, 11.578], [8.639, 4.856, 19.887], [3.436, 5.003, 18.556], [3.482, 4.721, 14.18]]}, "notes_on_the_results": {"known_limit": "Where our DFT code holds a lanthanide's 4f shell in the core, it uses pslibrary's PAW files with an added f projector. That projector was set by agreement with VASP, so a repeat in VASP isn't wholly independent. "}, "run_times": ["melt and quench of 2 cells with the learned potential PET-MAD, 64 runs (163 atoms): 2,043 to 5,479 s each on 4 vCPUs (AMD EPYC, Intel Xeon).", "r²SCAN relaxation in our DFT code, 127 runs (163 atoms): 131 to 1,026 s each on 16 vCPUs (AMD EPYC, Intel Xeon).", "HSE06 single point in our DFT code, 4 runs (163 atoms): 568 to 912 s each on 16 vCPUs (AMD EPYC, Intel Xeon)."]}